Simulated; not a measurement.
{"formula": "BaIrO3", "space_group": "C2/m", "property": "phonon spectrum", "method": {"name": "harmonic phonons by finite displacements in r²SCAN", "program": "Our DFT code for the forces and phonopy 4.13 for the interpolation, with our own scripts for the force constants and sums", "known_error": "In our tests of r²SCAN, 11 of 136 crystals with a measured structure had an imaginary mode, and in 7 crystals whose lowest mode was at 20i to 73i cm⁻¹, VASP's lay within 9 cm⁻¹ of it."}, "notes": ["Those differ slightly, which adds to the error of any difference between the runs, and can by itself fail a check.", "The force constants are from frozen waves at 6 distinct wavevectors, on a superlattice that is at least 11 Å across. The softest waves were calculated again with more k-points.", "The electrons are smeared by 0.15 eV, which weakens any anomaly that comes from the Fermi surface.", "The zone's boundary is listed only where a wave doubles the cell.", "The k-points can move a metal's low modes far: in our tests a denser mesh raised one by half in one metal, and made a large imaginary one real in another.", "The spectrum is that of this magnetic state, and weak moments that the real metal lacks could hide an instability.", "The dispersion's lines are in the reciprocal axes of the conventional cell, and run from Γ up to the wave that doubles the primitive cell. A point with * is interpolated, which is least sure for the lowest branches, and can make a real mode imaginary.", "A negative frequency is an imaginary one.", "Wavevectors q are in the reciprocal axes of the conventional cell.", "The values leave out spin–orbit coupling.", "The remaining notes are on the crystal's structure and ground state.", "A real form can lie above another if it is made at high pressure or temperature. DFT can also misrank two forms, as r²SCAN puts rutile above anatase, and hcp Co above bcc.", "Without a U, r²SCAN can turn an insulating oxide or halide with moments into a metal.", "r²SCAN can give a metal moments that are too large, or that the real one lacks, and can choose the wrong order."], "caution": "Some of these results are doubtful; see the notes after them.", "structure": {"cell": {"a": 10.096, "b": 5.751, "c": 14.898, "beta": 103.36}, "sites": [["Ba", "4i", 0.1342, 0, 0.4265], ["Ba", "4i", 0.2709, 0, 0.7482], ["Ba", "4i", 0.3523, 0, 0.0763], ["Ir", "2a", 0, 0, 0], ["Ir", "2d", 0, 0.5, 0.5], ["Ir", "4i", 0.036, 0, 0.1742], ["Ir", "4i", 0.422, 0, 0.3257], ["O", "4i", 0.1428, 0, 0.9242], ["O", "4i", 0.2139, 0, 0.2705], ["O", "4i", 0.3856, 0, 0.5962], ["O", "8j", 0.0476, 0.2512, 0.762], ["O", "8j", 0.1024, 0.2313, 0.0938], ["O", "8j", 0.1141, 0.2602, 0.5837]], "relaxed_in": "r²SCAN", "starting_structure": "a measured one from the Crystallography Open Database"}, "values": {"has_imaginary_modes": true, "most_imaginary_frequency_cm-1": -48, "most_imaginary_at": "Γ", "highest_frequency_cm-1": 647, "optical_frequencies_at_gamma_cm-1": [-48, -6, 34, 44, 51, 53, 57, 72, 74, 76, 82, 91, 95, 98, 105, 105, 108, 109, 110, 116, 116, 116, 117, 121, 121, 123, 132, 136, 150, 154, 165, 167, 175, 182, 189, 191, 201, 201, 210, 211, 224, 224, 234, 256, 266, 271, 272, 286, 299, 302, 303, 320, 324, 330, 331, 333, 347, 419, 422, 433, 435, 443, 448, 448, 459, 463, 474, 478, 490, 549, 553, 557, 557, 569, 571, 573, 576, 594, 605, 606, 610, 614, 618, 631, 635, 638, 641], "frequencies_at_zone_boundary_cm-1": {"q = (0, 0, 1/2)": [-34, -34, 23, 23, 23, 25, 51, 56, 59, 62, 63, 74, 76, 83, 83, 89, 98, 103, 103, 106, 106, 110, 110, 113, 118, 120, 120, 122, 125, 127, 139, 158, 163, 165, 171, 172, 173, 188, 196, 201, 207, 209, 217, 218, 225, 232, 261, 266, 267, 271, 286, 295, 303, 304, 323, 324, 326, 331, 335, 348, 419, 423, 431, 432, 450, 453, 455, 458, 458, 462, 484, 490, 552, 552, 553, 558, 571, 572, 573, 574, 597, 603, 607, 609, 615, 616, 636, 637, 637, 638], "q = (1, 0, 0)": [50, 51, 58, 61, 63, 67, 70, 73, 74, 76, 77, 82, 82, 86, 90, 95, 95, 98, 100, 101, 108, 110, 112, 118, 118, 123, 123, 126, 137, 138, 140, 152, 153, 157, 158, 160, 170, 172, 177, 187, 188, 197, 230, 233, 254, 265, 266, 266, 269, 291, 297, 300, 311, 313, 315, 320, 328, 343, 344, 364, 422, 423, 436, 441, 447, 449, 451, 459, 460, 460, 472, 482, 555, 556, 560, 562, 566, 568, 573, 574, 591, 594, 604, 604, 610, 621, 623, 634, 639, 642], "q = (1/2, 1/2, 1/2)": [52, 57, 60, 64, 67, 70, 71, 73, 73, 76, 81, 84, 87, 89, 92, 93, 94, 99, 105, 106, 107, 109, 115, 117, 123, 125, 130, 134, 140, 142, 152, 154, 158, 161, 163, 168, 175, 176, 180, 201, 212, 230, 233, 237, 238, 249, 261, 262, 266, 281, 300, 307, 310, 313, 320, 324, 335, 337, 349, 357, 419, 431, 433, 443, 443, 451, 456, 458, 458, 466, 474, 478, 548, 558, 560, 563, 572, 572, 574, 577, 592, 597, 601, 602, 615, 617, 620, 629, 643, 643], "q = (1, 0, 1/2)": [54, 56, 62, 62, 63, 66, 67, 68, 72, 78, 79, 81, 82, 90, 91, 94, 97, 98, 98, 99, 103, 110, 114, 115, 116, 118, 120, 122, 141, 141, 144, 151, 151, 160, 162, 165, 171, 172, 179, 182, 188, 192, 234, 236, 255, 255, 264, 265, 278, 286, 299, 299, 314, 317, 317, 318, 327, 336, 346, 365, 423, 424, 435, 436, 448, 452, 453, 457, 458, 462, 472, 481, 556, 558, 559, 559, 569, 570, 571, 573, 589, 594, 604, 606, 609, 620, 628, 631, 640, 641], "q = (1/2, 1/2, 0)": [56, 59, 60, 65, 68, 70, 70, 72, 74, 75, 80, 87, 88, 88, 94, 95, 96, 96, 97, 102, 109, 109, 113, 118, 120, 121, 137, 137, 143, 145, 149, 156, 158, 158, 166, 167, 176, 178, 185, 186, 217, 220, 235, 236, 243, 252, 257, 265, 269, 280, 293, 306, 311, 320, 323, 324, 325, 338, 354, 355, 421, 431, 432, 442, 447, 450, 453, 455, 462, 466, 474, 476, 552, 552, 560, 566, 571, 571, 575, 577, 593, 595, 601, 603, 615, 616, 622, 629, 642, 644]}, "dispersion_cm-1": {"(ζ, 0, 0)": {"ζ = 0": [-48, -6, 0, 0, 0, 34, 44, 51, 53, 57, 72, 74, 76, 82, 91, 95, 98, 105, 105, 108, 109, 110, 116, 116, 117, 117, 121, 121, 123, 132, 136, 150, 154, 165, 167, 175, 182, 189, 191, 201, 201, 210, 211, 224, 224, 234, 256, 266, 271, 272, 286, 299, 302, 303, 320, 324, 330, 331, 333, 347, 419, 422, 433, 435, 443, 448, 448, 459, 463, 474, 478, 490, 549, 553, 557, 557, 569, 571, 573, 576, 594, 605, 606, 610, 614, 618, 631, 635, 638, 641], "ζ = 1/2*": [17, 34, 37, 48, 53, 53, 59, 66, 68, 70, 72, 79, 82, 86, 86, 89, 89, 98, 98, 99, 109, 111, 113, 115, 117, 120, 122, 125, 128, 137, 140, 153, 154, 159, 166, 174, 178, 179, 182, 196, 197, 198, 221, 229, 234, 249, 265, 266, 269, 282, 292, 304, 308, 311, 316, 321, 329, 335, 337, 357, 422, 423, 434, 436, 446, 448, 452, 459, 461, 465, 477, 486, 554, 556, 558, 563, 565, 569, 570, 574, 588, 596, 605, 608, 609, 623, 629, 637, 640, 641], "ζ = 1": [50, 51, 58, 61, 63, 67, 70, 73, 74, 76, 77, 82, 82, 86, 90, 95, 95, 98, 100, 101, 108, 110, 112, 118, 118, 123, 123, 126, 137, 138, 140, 152, 153, 157, 158, 160, 170, 172, 177, 187, 188, 197, 230, 233, 254, 265, 266, 266, 269, 291, 297, 300, 311, 313, 315, 320, 328, 343, 344, 364, 422, 423, 436, 441, 447, 449, 451, 459, 460, 460, 472, 482, 555, 556, 560, 562, 566, 568, 573, 574, 591, 594, 604, 604, 610, 621, 623, 634, 639, 642]}, "(0, ζ, 0)": {"ζ = 0": [-48, -6, 0, 0, 0, 34, 44, 51, 53, 57, 72, 74, 76, 82, 91, 95, 98, 105, 105, 108, 109, 110, 116, 116, 117, 117, 121, 121, 123, 132, 136, 150, 154, 165, 167, 175, 182, 189, 191, 201, 201, 210, 211, 224, 224, 234, 256, 266, 271, 272, 286, 299, 302, 303, 320, 324, 330, 331, 333, 347, 419, 422, 433, 435, 443, 448, 448, 459, 463, 474, 478, 490, 549, 553, 557, 557, 569, 571, 573, 576, 594, 605, 606, 610, 614, 618, 631, 635, 638, 641], "ζ = 1/2*": [50, 55, 59, 64, 68, 69, 71, 72, 77, 78, 83, 86, 88, 91, 92, 94, 96, 99, 100, 103, 104, 107, 117, 120, 123, 123, 127, 134, 144, 146, 153, 155, 156, 160, 161, 175, 176, 179, 183, 188, 216, 218, 231, 243, 244, 252, 262, 264, 271, 285, 287, 302, 310, 320, 322, 324, 326, 347, 348, 350, 421, 430, 433, 443, 446, 447, 457, 457, 461, 466, 474, 476, 554, 558, 560, 564, 568, 574, 574, 574, 586, 600, 601, 610, 612, 614, 621, 626, 642, 646], "ζ = 1": [50, 51, 58, 61, 63, 67, 70, 73, 74, 76, 77, 82, 82, 86, 90, 95, 95, 98, 100, 101, 108, 110, 112, 118, 118, 123, 123, 126, 137, 138, 140, 152, 153, 157, 158, 160, 170, 172, 177, 187, 188, 197, 230, 233, 254, 265, 266, 266, 269, 291, 297, 300, 311, 313, 315, 320, 328, 343, 344, 364, 422, 423, 436, 441, 447, 449, 451, 459, 460, 460, 472, 482, 555, 556, 560, 562, 566, 568, 573, 574, 591, 594, 604, 604, 610, 621, 623, 634, 639, 642]}, "(0, 0, ζ)": {"ζ = 0": [-48, -6, 0, 0, 0, 34, 44, 51, 53, 57, 72, 74, 76, 82, 91, 95, 98, 105, 105, 108, 109, 110, 116, 116, 117, 117, 121, 121, 123, 132, 136, 150, 154, 165, 167, 175, 182, 189, 191, 201, 201, 210, 211, 224, 224, 234, 256, 266, 271, 272, 286, 299, 302, 303, 320, 324, 330, 331, 333, 347, 419, 422, 433, 435, 443, 448, 448, 459, 463, 474, 478, 490, 549, 553, 557, 557, 569, 571, 573, 576, 594, 605, 606, 610, 614, 618, 631, 635, 638, 641], "ζ = 1/4*": [-44, -19, 11, 13, 29, 31, 36, 56, 56, 60, 69, 72, 78, 82, 86, 95, 100, 101, 105, 106, 108, 109, 112, 114, 118, 119, 120, 123, 123, 131, 136, 154, 160, 165, 169, 173, 178, 188, 193, 202, 204, 209, 212, 222, 224, 233, 258, 266, 269, 271, 286, 298, 301, 304, 322, 323, 329, 331, 334, 348, 419, 422, 432, 434, 446, 451, 451, 457, 461, 469, 482, 490, 550, 552, 555, 557, 570, 572, 573, 575, 596, 604, 606, 610, 614, 617, 633, 636, 638, 640], "ζ = 1/2": [-34, -34, 23, 23, 23, 25, 51, 56, 59, 62, 63, 74, 76, 83, 83, 89, 98, 103, 103, 106, 106, 110, 110, 113, 118, 120, 120, 122, 125, 127, 139, 158, 163, 165, 171, 172, 173, 188, 196, 201, 207, 209, 217, 218, 225, 232, 261, 266, 267, 271, 286, 295, 303, 304, 323, 324, 326, 331, 335, 348, 419, 423, 431, 432, 450, 453, 455, 458, 458, 462, 484, 490, 552, 552, 553, 558, 571, 572, 573, 574, 597, 603, 607, 609, 615, 616, 636, 637, 637, 638]}}, "density_of_states": {"bin_width_cm-1": 40, "percent_of_modes": [1, 11, 15, 9, 8, 4, 5, 6, 6, 0, 4, 8, 1, 3, 8, 7, 2], "percent_imaginary": 0.2}, "mean_frequency_cm-1": null, "zero_point_energy_meV_per_atom": null, "vibrational_entropy_J_per_K_mol_atoms": null, "isochoric_heat_capacity_J_per_K_mol_atoms": null}, "ground_state": {"method": "r²SCAN", "program": "our DFT code", "energy_above_hull_meV_per_atom": 11, "magnetic_order": "antiferromagnetic", "kind_of_order_is_decided_in_this_method": false}, "notes_on_the_results": {"notes": ["There are imaginary modes at 2 of the 6 wavevectors that were calculated. The lowest calculated mode is 48i cm⁻¹ at Γ. It has 95% of its kinetic energy on O. O moves furthest. So in r²SCAN the crystal would distort at 0 K, but that functional can invent such a mode in a magnetic metal. In our test it gave a stable ferromagnet (hcp Co) a mode of about 250i cm⁻¹ in two codes, where PBEsol has a real one at 266 cm⁻¹.", "The sums over the modes don't count as values, since they need every mode to be real. With every imaginary mode, which is 0.2% of all, taken as a real one of the same size, the sums over the zone give a mean frequency of 291 cm⁻¹, a zero-point energy of 54.1 meV per atom, and at 298 K an entropy of 26.0 and a heat capacity of 20.4 J/(K·mol of atoms). The lowest gap in the spectrum runs from 365 to 419 cm⁻¹.", "It's calculated as a metal, without LO–TO splitting, so if the real crystal has a gap, the top of each band of modes may be too low.", "The forces are those of its calculated antiferromagnetic order at 0 K.", "The remaining notes are on the crystal's structure and ground state.", "The crystal lies 11 meV per atom above another structure of this formula, one from our own calculations in space group Pnma.", "The magnetic order is undecided, since the lowest states are too close to rank with confidence."]}, "run_times": {"this_property": ["Our DFT code, r²SCAN single point, 295 runs (spin-polarised): from 61 s (30 atoms, 120 k-points) to 14 min (60 atoms, 60 k-points) on 16 vCPUs (AMD EPYC), summing to 15 h.", "Our DFT code, r²SCAN single point, 27 runs (60 atoms, 144 k-points, spin-polarised): 52 min to 1.7 h each on 16 vCPUs (AMD EPYC), summing to 28 h.", "phonopy, phonon spectrum and thermal properties from given force constants (30 atoms): 5 s on 4 vCPUs (Intel Xeon).", "phonopy, phonon density of states from given force constants (30 atoms): 3 s on 4 vCPUs (Intel Xeon).", "phonopy, phonon dispersion from given force constants (30 atoms): 1 s on 4 vCPUs (Intel Xeon).", "Together these used 696 vCPU-hours."]}}